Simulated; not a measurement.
{"formula": "PdAg2F", "space_group": "P-6m2", "property": "plasma frequency and Fermi velocity", "method": {"name": "r²SCAN", "program": "The DFT code and BoltzTraP2 26.3.1", "known_error": "In our tests on 28 metals, its plasma frequencies missed the measured ones by 13% in the median and were mostly too high, most of all in the magnets Fe and FeSn, at 1.7 and 2.6 times the measured."}, "notes": ["BoltzTraP2 interpolated the bands from 280 irreducible k-points. The sums over the Fermi surface are at 300 K, without spin–orbit coupling. The plasma frequency is Drude's, unscreened. All electrons are taken to have one mean free path λ, which isn't calculated. Correlations that make electrons heavier are left out."], "values": {"plasma_frequency_eV": 4.19, "rms_fermi_velocity_1e5_m_per_s": 5.68, "resistivity_times_mean_free_path_1e-16_ohm_m2": 18.3, "lowest_plasma_frequency_eV": 1.83, "highest_plasma_frequency_eV": 4.97, "resistivity_times_mean_free_path_along_best_axis_1e-16_ohm_m2": 13.2, "resistivity_times_mean_free_path_along_worst_axis_1e-16_ohm_m2": 80.6}, "structure": {"cell": {"a": 2.889, "c": 8.124}, "sites": [["Pd", "1a", 0, 0, 0], ["Ag", "2h", "1/3", "2/3", 0.2782], ["F", "1b", 0, 0, 0.5]], "relaxed_in": "r²SCAN", "starting_structure": "a calculated one from the Alexandria database"}, "ground_state": {"method": "r²SCAN", "program": "dft", "energy_above_hull_meV_per_atom": 23, "magnetic_order": "none"}, "notes_on_the_results": {"notes": ["The plasma frequency is 4.97 eV in the ab plane and 1.83 along c, with a root mean square of 4.19. On their own k-mesh, these sums have 0.31 states per eV and atom at the Fermi level.", "The resistivity times λ is 13.2 × 10⁻¹⁶ Ω m² in the ab plane and 80.6 along c, with a harmonic mean of 18.3."]}, "run_times": {"this_property": ["r²SCAN single point with band energies, 3 runs (4 atoms, 980 k-points): from 10 s (bands at 120 k-points) to 22 s (bands at 320 k-points) on 4 vCPUs (AMD EPYC), summing to 44 s.", "BoltzTraP2, band interpolation and Boltzmann transport, 2 runs (4 atoms, 3 bands): 6 s (280 irreducible k-points) and 7 s (120 irreducible k-points) on 4 vCPUs (AMD EPYC).", "Together these used 3.8 vCPU-minutes."]}}